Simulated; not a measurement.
{"formula": "ThI3Cl", "space_group": "C2/m", "property": "Bader charges", "method": {"name": "r²SCAN+rVV10, with Bader's analysis of the density", "program": "our DFT code", "known_error": "In our tests on over 100 crystals, our DFT code's and VASP's mean charges of an element differed by 0.01 e in the median, and by about 0.3 e at most, in perchlorates, where our DFT code's match a calculation with all the electrons."}, "notes": ["A Bader charge is not an oxidation state: in a salt it's usually smaller, and in an alloy it also counts how the atoms share the space.", "Our own script averages the atoms' charges, and gives any maximum of the density on a bond between two like atoms of a non-metal or metalloid to those atoms.", "The values leave out spin–orbit coupling.", "The remaining notes are on the crystal's structure and ground state.", "The gap of a halide in r²SCAN+rVV10 is typically 25 to 35% too narrow, by our tests.", "With spin–orbit coupling a gap in r²SCAN+rVV10 is usually too narrow, so it needn't be nearer the real one than the gap without."], "values": {"mean_charges_e": {"Th": 2.33, "I": -0.55, "Cl": -0.69}, "mean_basin_volumes_Å3": {"Th": 22.1, "I": 49.0, "Cl": 32.0}}, "structure": {"cell": {"a": 11.418, "b": 9.696, "c": 7.701, "beta": 99.55}, "sites": [["Th", "4i", 0.1874, 0, 0.4428], ["I", "4i", 0.3069, 0, 0.1312], ["I", "8j", 0.1216, 0.3088, 0.3247], ["Cl", "4i", 0.0565, 0, 0.7176]], "relaxed_in": "r²SCAN+rVV10", "starting_structure": "a calculated one, made by putting other elements into a structure from the Materials Project or the Crystallography Open Database and relaxing it with the learned potential PET-OMat"}, "ground_state": {"method": "r²SCAN+rVV10", "program": "our DFT code", "energy_above_hull_meV_per_atom": 59, "magnetic_order": "none"}, "notes_on_the_results": {"notes": ["The basins leave out 4% of the cell, where the density is under 0.001 electrons per bohr³.", "The remaining notes are on the crystal's structure and ground state.", "The crystal lies 59 meV per atom above another structure of this formula, one from our own calculations in space group P2_1/c."]}, "run_times": {"this_property": ["Our DFT code, r²SCAN+rVV10 single point with Bader charges (10 atoms, 108 k-points): 15 s on 16 vCPUs (Intel Xeon)."]}}